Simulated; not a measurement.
{"material": "amorphous SiO₂/largely crystalline HfO₂ with an oxide layer of 50% Li and 50% Mg", "family": "dipole layers between amorphous silica and largely crystalline hafnia", "design": {"dopant": "Li", "codopant": "Mg", "share": 50}, "added_cations_1e14_per_cm2": {"Li": 3.63, "Mg": 3.63}, "method": "Learned potentials made this structure. NEP89 quenched the two films, and PET-MAD relaxed them, and then, with every mass set to 25 u, melted the middle of the stack at 5000 K, held it at 3200 K for 4.5 ps, cooled it to 1400 K in 9 ps and then to 100 K, and relaxed it. r²SCAN at 500 eV (PAW, Γ point, dipole correction) then relaxed it for up to 12 steps, towards 0.12 eV/Å. Atoms tagged 0 stayed where the potentials put them, and those tagged 2 moved as one body. The undoped stacks' and crystalline oxides' values were calculated beforehand in the DFT code, with the same PAW files. A threshold shift is the vacuum step of a blank, which is the same stack with a layer of HfO₂, less this stack's.", "check_against_measurements": "This method missed its check: for six elements, differences between mean shifts were 0.32 V off, where 0.25 was allowed and predicting no change gives 0.44. That supports a large change's direction, and not its size. The other quantities are unchecked. No measured shift was compared for Li.", "limits": "There is no silicon channel, gate metal or fixed charge, and the layer was put at the interface by hand. The potentials have no explicit long-range electrostatics. PET-MAD's energies favour large dipoles more than r²SCAN's do, so it probably exaggerates differences between layers. The slab's free faces can set its gap. The melt's height is fixed by an assumed volume for each oxide, which the added thickness mostly repeats.", "note": "This is one small glass. Its step scatters from glass to glass by 0.6 to 1.2 V, depending on the layer, so only the mean of many is a prediction. A state's shares are as the DFT code divides it among the atoms, and another division would give other shares.", "zero_of_the_shifts": "The blank only adds HfO₂ to HfO₂, which should shift nothing, yet its vacuum step lies 0.26 ± 0.05 V from that of the stack with no layer, for an unknown cause. So the zero of these shifts is unsure by about that much, and those from the blank were mostly more negative than the measured ones.", "threshold_shift_of_all_cells_V": {"mean": -0.678, "standard_error": 0.085, "cells": 128, "mean_from_the_stack_with_no_layer": -0.414}, "r2SCAN": {"vacuum_step_hafnia_less_silica_eV": -0.012, "slab_gap_eV": 3.747, "highest_filled_state_shares": {"O": 0.93, "Si": 0.01, "Hf": 0.03, "Mg": 0.01, "Li": 0.01}, "lowest_empty_state_shares": {"O": 0.68, "Si": 0.21, "Hf": 0.01, "Mg": 0.06, "Li": 0.04}, "threshold_shift_V": -1.383, "largest_force_left_eV_per_angstrom": 0.099, "dopants": {"Li": {"effective_coordination_number": 2.96, "oxygen_bond_angstrom": 1.919, "share_of_its_oxygens_on_Si": 0.69, "share_of_its_oxygens_on_Hf": 0.38}, "Mg": {"effective_coordination_number": 3.73, "oxygen_bond_angstrom": 1.991, "share_of_its_oxygens_on_Si": 0.58, "share_of_its_oxygens_on_Hf": 0.58}}, "Si_O_Si_bridges": 43, "oxygens_on_one_Si": 10, "O_O_bonds": 0}, "structure_from_the_learned_potentials": {"cell_angstrom": [10.5, 10.5, 28.0], "elements": "O O Si O Si O O O O O Si Si O O O O O O O Si O O Si O O O O O Si O O O O Si O Si O Si O O Si O O O Si O O O Si O Si Si Si Si Si O O O O O O O O O Si Si Si Si O Si O Si O O O Hf O O O O O O O Hf Hf O O O O O Hf Hf O O O O O O Hf Hf O O Hf O Hf O O Hf Hf O Hf Hf O O Hf O Hf O O Hf O O O O O O Hf O Hf O O Hf O O O Hf O Hf Hf O O Hf Hf O Mg O O Li Li Mg Li O O Mg Li O Mg O", "tags": "11101100100001111100010011001010101110101001101101000000001100000111111121221212111222211121221111211111122112211222122221212222112211121122211211111111111111", "positions_angstrom": [[2.969, 3.422, 11.984], [10.243, 4.618, 9.665], [1.325, 0.693, 9.433], [2.556, 7.418, 8.828], [0.181, 1.1, 13.986], [9.615, 2.334, 13.45], [2.048, 0.667, 8.001], [3.734, 3.728, 6.068], [1.302, 9.592, 9.997], [0.396, 8.59, 7.784], [4.088, 7.032, 8.478], [5.14, 9.681, 6.949], [4.251, 5.845, 7.39], [1.594, 1.139, 13.219], [6.543, 9.086, 12.86], [7.833, 4.022, 12.56], [0.287, 7.234, 10.077], [0.898, 5.459, 11.911], [7.866, 5.01, 7.678], [4.957, 4.532, 6.752], [5.914, 10.472, 8.15], [8.23, 10.477, 9.447], [1.022, 4.642, 8.641], [4.654, 8.32, 7.688], [8.697, 2.08, 10.952], [6.309, 9.044, 10.326], [7.579, 8.41, 7.979], [7.849, 2.363, 8.418], [8.344, 2.489, 12.464], [9.134, 9.117, 5.907], [9.81, 10.24, 13.851], [1.551, 3.405, 7.729], [7.092, 4.319, 10.048], [1.189, 8.236, 9.132], [7.537, 7.932, 15.146], [10.257, 5.86, 10.744], [4.466, 8.085, 11.836], [7.139, 3.821, 8.498], [3.372, 5.928, 11.898], [9.204, 5.132, 5.536], [2.382, 4.745, 11.379], [6.347, 9.361, 5.873], [3.873, 10.435, 6.276], [2.241, 4.829, 9.736], [5.431, 9.372, 11.669], [7.524, 7.031, 5.792], [6.13, 5.928, 11.923], [2.249, 8.883, 13.5], [2.306, 0.413, 6.418], [2.177, 1.306, 10.58], [7.704, 5.474, 6.13], [7.001, 9.549, 8.974], [0.225, 5.644, 5.923], [2.143, 3.384, 6.188], [7.676, 8.526, 6.354], [5.615, 3.677, 7.969], [6.231, 4.824, 5.723], [2.024, 1.841, 5.684], [4.886, 6.531, 9.766], [10.358, 1.344, 9.115], [0.423, 7.21, 5.467], [0.58, 5.734, 7.517], [1.295, 9.807, 5.752], [1.266, 4.502, 5.358], [0.193, 8.676, 6.192], [4.75, 6.587, 11.377], [7.428, 5.101, 11.419], [8.792, 1.482, 9.455], [8.752, 6.054, 11.279], [6.416, 8.915, 14.52], [4.791, 1.336, 14.397], [6.391, 1.346, 14.422], [9.151, 6.99, 20.807], [10.43, 7.218, 14.672], [7.402, 9.742, 22.58], [5.654, 8.453, 22.201], [3.823, 5.179, 18.893], [2.156, 4.47, 20.617], [4.472, 0.138, 11.673], [3.906, 2.06, 22.639], [9.509, 8.167, 17.116], [4.952, 8.585, 15.025], [2.28, 2.352, 17.697], [9.158, 3.211, 22.205], [0.403, 0.626, 21.106], [5.66, 4.461, 20.62], [0.407, 2.06, 22.634], [4.072, 8.444, 18.297], [1.679, 8.256, 17.042], [7.404, 3.314, 18.743], [9.152, 8.454, 22.199], [8.971, 9.584, 18.454], [3.899, 9.744, 22.575], [7.403, 7.302, 22.627], [7.383, 0.441, 19.025], [2.887, 10.418, 16.505], [3.9, 0.448, 19.023], [2.464, 6.712, 15.102], [7.403, 5.87, 21.1], [7.276, 1.851, 17.383], [7.182, 8.494, 18.193], [1.494, 4.921, 16.746], [5.552, 9.727, 18.508], [0.446, 0.062, 18.764], [2.46, 9.598, 18.384], [3.901, 7.304, 22.626], [3.904, 4.499, 22.572], [1.975, 4.237, 18.52], [0.245, 1.695, 17.411], [0.399, 9.745, 22.571], [3.902, 5.873, 21.1], [7.6, 6.87, 17.025], [3.305, 3.193, 15.31], [7.408, 2.058, 22.642], [3.904, 0.626, 21.113], [0.405, 4.5, 22.568], [2.99, 8.633, 15.311], [5.657, 9.712, 20.622], [2.154, 6.992, 20.803], [5.658, 3.208, 22.207], [2.156, 1.74, 20.818], [8.964, 0.446, 17.054], [5.653, 6.986, 20.81], [0.396, 5.694, 18.956], [2.151, 9.716, 20.617], [9.156, 4.465, 20.617], [2.156, 3.212, 22.203], [5.657, 1.737, 20.825], [3.898, 1.801, 16.526], [0.523, 1.55, 15.486], [9.154, 1.74, 20.821], [7.405, 0.623, 21.114], [9.149, 2.931, 17.002], [5.281, 2.934, 17.483], [0.248, 3.094, 18.917], [2.152, 8.456, 22.196], [5.69, 0.504, 16.989], [5.726, 4.622, 18.421], [0.403, 5.875, 21.095], [7.408, 4.498, 22.575], [9.148, 9.715, 20.62], [9.191, 4.391, 18.487], [0.557, 6.66, 16.477], [0.404, 7.304, 22.622], [3.105, 2.37, 13.628], [7.115, 1.51, 12.908], [7.526, 5.821, 18.938], [8.131, 10.261, 13.003], [3.01, 4.968, 15.598], [9.397, 8.824, 15.151], [3.829, 1.892, 10.888], [9.149, 5.596, 16.776], [7.04, 10.388, 14.84], [1.447, 7.046, 13.45], [8.826, 3.364, 15.225], [6.005, 5.765, 16.817], [2.447, 10.298, 12.06], [7.12, 2.42, 15.372]]}, "structure_after_r2SCAN": {"cell_angstrom": [10.5, 10.5, 28.0], "elements": "O O Si O Si O O O O O Si Si O O O O O O O Si O O Si O O O O O Si O O O O Si O Si O Si O O Si O O O Si O O O Si O Si Si Si Si Si O O O O O O O O O Si Si Si Si O Si O Si O O O Hf O O O O O O O Hf Hf O O O O O Hf Hf O O O O O O Hf Hf O O Hf O Hf O O Hf Hf O Hf Hf O O Hf O Hf O O Hf O O O O O O Hf O Hf O O Hf O O O Hf O Hf Hf O O Hf Hf O Mg O O Li Li Mg Li O O Mg Li O Mg O", "tags": "11101100100001111100010011001010101110101001101101000000001100000111111121221212111222211121221111211111122112211222122221212222112211121122211211111111111111", "positions_angstrom": [[2.971, 3.483, 11.932], [10.232, 4.615, 9.65], [1.314, 0.699, 9.43], [2.556, 7.418, 8.828], [0.137, 1.286, 13.976], [9.588, 2.499, 13.398], [2.048, 0.667, 8.001], [3.734, 3.728, 6.068], [1.288, 9.604, 9.976], [0.396, 8.59, 7.784], [4.088, 7.032, 8.478], [5.14, 9.681, 6.949], [4.251, 5.845, 7.39], [1.554, 1.306, 13.219], [6.497, 9.21, 12.847], [7.79, 4.107, 12.517], [0.28, 7.241, 10.057], [0.866, 5.48, 11.89], [7.866, 5.01, 7.678], [4.957, 4.532, 6.752], [5.914, 10.472, 8.15], [8.222, 10.484, 9.448], [1.022, 4.642, 8.641], [4.654, 8.32, 7.688], [8.687, 2.122, 10.931], [6.289, 9.05, 10.314], [7.579, 8.41, 7.979], [7.849, 2.363, 8.418], [8.306, 2.582, 12.427], [9.134, 9.117, 5.907], [9.755, 10.432, 13.852], [1.551, 3.405, 7.729], [7.058, 4.362, 10.03], [1.189, 8.236, 9.132], [7.462, 8.146, 15.139], [10.238, 5.872, 10.718], [4.432, 8.154, 11.821], [7.139, 3.821, 8.498], [3.348, 5.997, 11.861], [9.204, 5.132, 5.536], [2.359, 4.811, 11.365], [6.347, 9.361, 5.873], [3.873, 10.435, 6.276], [2.233, 4.871, 9.719], [5.4, 9.44, 11.642], [7.524, 7.031, 5.792], [6.116, 6.012, 11.913], [2.202, 9.069, 13.524], [2.306, 0.413, 6.418], [2.159, 1.346, 10.559], [7.704, 5.474, 6.13], [7.001, 9.549, 8.974], [0.225, 5.644, 5.923], [2.143, 3.384, 6.188], [7.676, 8.526, 6.354], [5.615, 3.677, 7.969], [6.231, 4.824, 5.723], [2.024, 1.841, 5.684], [4.891, 6.561, 9.765], [10.346, 1.339, 9.091], [0.423, 7.21, 5.467], [0.58, 5.734, 7.517], [1.295, 9.807, 5.752], [1.266, 4.502, 5.358], [0.193, 8.676, 6.192], [4.731, 6.657, 11.372], [7.396, 5.178, 11.383], [8.788, 1.486, 9.456], [8.728, 6.111, 11.214], [6.336, 9.11, 14.508], [4.715, 1.556, 14.322], [6.308, 1.541, 14.376], [9.024, 7.346, 20.768], [10.348, 7.449, 14.716], [7.274, 10.099, 22.542], [5.527, 8.81, 22.162], [3.697, 5.496, 18.838], [2.029, 4.826, 20.579], [4.46, 0.216, 11.609], [3.778, 2.416, 22.601], [9.408, 8.469, 17.149], [4.868, 8.821, 15.012], [2.17, 2.646, 17.697], [9.03, 3.567, 22.167], [0.276, 0.982, 21.068], [5.532, 4.818, 20.582], [0.28, 2.416, 22.596], [3.961, 8.782, 18.253], [1.564, 8.547, 17.058], [7.29, 3.647, 18.699], [9.025, 8.811, 22.161], [8.847, 9.922, 18.424], [3.771, 10.1, 22.536], [7.275, 7.658, 22.589], [7.253, 0.796, 18.981], [2.775, 10.694, 16.468], [3.781, 0.79, 18.963], [2.403, 6.95, 15.161], [7.276, 6.227, 21.062], [7.163, 2.178, 17.342], [7.059, 8.839, 18.149], [1.353, 5.145, 16.711], [5.44, 10.061, 18.477], [0.323, 0.398, 18.73], [2.337, 9.917, 18.364], [3.773, 7.66, 22.588], [3.776, 4.855, 22.534], [1.863, 4.532, 18.5], [0.128, 2.018, 17.384], [0.272, 10.101, 22.533], [3.774, 6.229, 21.062], [7.481, 7.171, 17.04], [3.207, 3.42, 15.295], [7.28, 2.414, 22.603], [3.777, 0.982, 21.074], [0.278, 4.857, 22.53], [2.916, 8.863, 15.358], [5.53, 10.069, 20.584], [2.027, 7.348, 20.764], [5.53, 3.564, 22.169], [2.029, 2.096, 20.78], [8.844, 0.767, 17.018], [5.526, 7.342, 20.772], [0.29, 6.034, 18.895], [2.023, 10.072, 20.578], [9.028, 4.821, 20.579], [2.029, 3.568, 22.164], [5.529, 2.093, 20.787], [3.785, 2.069, 16.55], [0.441, 1.79, 15.464], [9.027, 2.097, 20.783], [7.278, 0.979, 21.075], [9.037, 3.252, 16.958], [5.177, 3.246, 17.443], [0.123, 3.416, 18.896], [2.025, 8.812, 22.158], [5.587, 0.809, 16.931], [5.598, 4.939, 18.384], [0.275, 6.231, 21.057], [7.281, 4.855, 22.537], [9.02, 10.072, 20.582], [9.069, 4.703, 18.456], [0.449, 6.919, 16.543], [0.276, 7.661, 22.584], [3.053, 2.545, 13.641], [7.066, 1.628, 12.861], [7.399, 6.155, 18.913], [8.07, 10.407, 13.017], [2.894, 5.196, 15.598], [9.317, 9.046, 15.168], [3.813, 1.973, 10.88], [9.033, 5.91, 16.768], [6.945, 10.587, 14.815], [1.364, 7.257, 13.527], [8.745, 3.588, 15.158], [5.903, 6.061, 16.777], [2.44, 10.45, 12.104], [7.041, 2.642, 15.291]]}, "run_times": ["melt and quench of 2 cells with the learned potential PET-MAD, 64 runs (158 atoms): 2,810 to 4,881 s each on 4 vCPUs (AMD EPYC, Intel Xeon).", "r²SCAN relaxation, 128 runs (158 atoms): 86 to 916 s each on 16 vCPUs (AMD EPYC, Intel Xeon).", "HSE06 single point, 4 runs (158 atoms): 367 to 1,049 s each on 16 vCPUs (AMD EPYC, Intel Xeon)."]}